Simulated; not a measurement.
{"formula": "Y6MgS8", "space_group": "Fm-3m", "property": "plasma frequency and Fermi velocity", "method": {"name": "r²SCAN", "program": "The DFT code and BoltzTraP2 26.3.1", "known_error": "In our tests on 28 metals, its plasma frequencies missed the measured ones by 13% in the median and were mostly too high, most of all in the magnets Fe and FeSn, at 1.7 and 2.6 times the measured."}, "notes": ["BoltzTraP2 interpolated the bands from 1059 irreducible k-points. The sums over the Fermi surface are at 300 K, without spin–orbit coupling. The plasma frequency is Drude's, unscreened. All electrons are taken to have one mean free path λ, which isn't calculated. Correlations that make electrons heavier are left out."], "values": {"plasma_frequency_eV": 4.72, "rms_fermi_velocity_1e5_m_per_s": 9.02, "resistivity_times_mean_free_path_1e-16_ohm_m2": 20.3}, "structure": {"cell": {"a": 10.99}, "sites": [["Y", "24d", 0, 0.25, 0.25], ["Mg", "4a", 0, 0, 0], ["S", "8c", 0.25, 0.25, 0.25], ["S", "24e", 0.2405, 0, 0]], "relaxed_in": "r²SCAN", "starting_structure": "a calculated one from the Alexandria database"}, "ground_state": {"method": "r²SCAN", "program": "dft", "energy_above_hull_meV_per_atom": 0, "magnetic_order": "none"}, "notes_on_the_results": {"notes": ["On their own k-mesh, these sums have 0.23 states per eV and atom at the Fermi level."]}, "run_times": {"this_property": ["r²SCAN single point with band energies, 2 runs (15 atoms, 5×5×5 k-mesh): 12 s (bands at 16 k-points) and 17 s (bands at 35 k-points) on 4 vCPUs (AMD EPYC).", "r²SCAN single point with band energies, 9 runs (15 atoms, 5×5×5 k-mesh): from 7 s (bands at 72 k-points) to 38 s (bands at 1,059 k-points) on 16 vCPUs (AMD EPYC), summing to 3.0 min.", "BoltzTraP2, band interpolation and Boltzmann transport, 6 runs (15 atoms, 6 bands): from 8 s (35 irreducible k-points) to 25 s (1,059 irreducible k-points) on 4 vCPUs (Intel Xeon), summing to 70 s.", "Together these used 54 vCPU-minutes."]}}